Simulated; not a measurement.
{"series": "a proton's hop in amorphous In₂O₃, towards the channel's middle, in a stack of amorphous HfO₂ on amorphous In₂O₃, by its depth at interface 2, amorphous In₂O₃ over amorphous HfO₂", "what_changes": "its depth, and with it the local bonds and strain, which differ from site to site", "about": "These values are gathered from the members' own records, and the series may have further members that aren't given here. A pair of members is compared in the methods that have both. The methods disagree on it if two put it in opposite orders, each by more than any stated margin, and it's otherwise too close to tell if one is within that margin. Signs are counted likewise. A percentage is null where the mean size is within the margin. Agreement between methods doesn't show that they're right.", "quantities": [{"quantity": "the barrier from the start, in eV", "methods_and_checks": ["Plane-wave PAW DFT, with waves that fade out about a cutoff of 510 eV and end at 561, the one k-point (¼, ¼, ¼) and 0.01 eV of Gaussian smearing. A learned potential proposed each route, and r²SCAN and HSE06 each relaxed its ends and its elastic band, unless a member's note says otherwise. The other hybrids are single points on HSE06's path, and the other functionals on r²SCAN's. Each member has its own lowest route, so the partner atoms can differ, as well as what the series changes. A route has a start and an end. Each is this route's own local minimum, with the reactants or the products side by side, and their lowest form can lie well under it. Against 10 measured activation energies of H₂'s reaction with dangling bonds and of the H's loss, with zero-point terms, HSE06 was 0.35 eV off on average (16% of their size). That missed our marks, but beat predicting no change between like cases. The others' mean misses were: HISS 0.36 eV (17%), r²SCAN 0.39 eV (18%). At the Si and Ge of a channel, its barriers counted from H₂ in the gas were on average 0.33 eV too low (21%), and its energies to free an H atom 0.48 eV too high (18%). Some of the measured barriers count from H₂ dissolved in the oxide, which could move that first error by 0.1 eV (6%) either way. Those are all in Si, SiGe, SiC or SiO₂, and no other material's, passivant's or step's energy was checked."], "members": [{"member": "at a depth of 0.5 Å (O189, which was bonded to two In and one Hf)", "note": "In r²SCAN another route's end, with the products placed otherwise, lies 0.47 eV under this one's, so the barrier from there is that much higher. The two paths differ in whether Hf157–O181 changes, so some of the functionals' spread may come from that.", "HSE06": 0.41, "HISS": 0.48, "r²SCAN": 0.39}, {"member": "at a depth of 1.6 Å (O63, which was bonded to four In)", "note": "In r²SCAN another route's start, with the reactants placed otherwise, lies 0.05 eV under this one's, so the barrier from there is that much higher. The two paths differ in whether In19–O213, In36–O209, In37–O83, In42–O94 and In16–O184 change, so some of the functionals' spread may come from that.", "HSE06": 0.42, "HISS": 0.52, "r²SCAN": 0.35}, {"member": "at a depth of 2.6 Å (O53, which was bonded to four In)", "note": "In HSE06 the program warned that an end may lie above its minimum, which would make the barrier from it too low. In HSE06 an atom over 5 Å away moves by over 0.4 Å between the ends, so the energies may include a change in the stack itself. The two paths differ in whether In13–O90, In14–O54, In2–O216 and In13–O174 change, so some of the functionals' spread may come from that. HSE06's end relaxed to another structure than r²SCAN's, with an atom over 0.7 Å away, so their reaction energies and the barriers from there can't be compared.", "HSE06": 0.09, "HISS": 0.08, "r²SCAN": 0.11}, {"member": "at a depth of 4.2 Å (O213, which was bonded to four In)", "note": "In HSE06 and r²SCAN the program warned that an end may lie above its minimum, which would make the barrier from it too low. In HSE06 and r²SCAN an atom over 5 Å away moves by over 0.4 Å between the ends, so the energies may include a change in the stack itself. In r²SCAN the path dips at least 0.06 eV under its end on that side of the top, so the barrier from that dip is higher. In r²SCAN another route's start, with the reactants placed otherwise, lies 0.28 eV under this one's, so the barrier from there is that much higher. The two paths differ in whether In33–O80 and In48–O57 change, so some of the functionals' spread may come from that.", "HSE06": 0.43, "HISS": 0.43, "r²SCAN": 0.5}, {"member": "at a depth of 6.5 Å (O194, which was bonded to four In)", "note": "In HSE06 and r²SCAN an atom over 5 Å away moves by over 0.4 Å between the ends, so the energies may include a change in the stack itself. In HSE06 the start lies under 0.03 eV below the top, and so is hardly a minimum. In r²SCAN the program warned that the band's barrier is doubtful. In r²SCAN no point of the path is higher than its start, which stands for the top. The two paths differ in whether In23–O111, In34–O85, In43–O100, In2–O79, Hf168–O244, In16–O74 and In49–O194 change, so some of the functionals' spread may come from that.", "HSE06": 0.0, "HISS": 0.01, "r²SCAN": 0.0}], "agreement": {"margin": 0.05, "all methods": {"on_each_member's_sign": {"agree": 4, "disagree": 0, "too_close_to_tell": 1}, "on_each_pair's_order": {"agree": 7, "disagree": 1, "too_close_to_tell": 2}}, "HISS against HSE06": {"on_each_member's_sign": {"agree": 4, "disagree": 0, "too_close_to_tell": 1}, "on_each_pair's_order": {"agree": 7, "disagree": 0, "too_close_to_tell": 3}, "mean_difference": 0.034, "mean_absolute_difference_as_percent_of_the_mean_size": 14.1, "mean_absolute_difference_in_changes_between_members_as_percent_of_their_mean_size": 24.4}, "r²SCAN against HSE06": {"on_each_member's_sign": {"agree": 4, "disagree": 0, "too_close_to_tell": 1}, "on_each_pair's_order": {"agree": 7, "disagree": 0, "too_close_to_tell": 3}, "mean_difference": 0.0, "mean_absolute_difference_as_percent_of_the_mean_size": 13.3, "mean_absolute_difference_in_changes_between_members_as_percent_of_their_mean_size": 26.9}}}, {"quantity": "the reverse barrier, in eV", "methods_and_checks": ["Plane-wave PAW DFT, with waves that fade out about a cutoff of 510 eV and end at 561, the one k-point (¼, ¼, ¼) and 0.01 eV of Gaussian smearing. A learned potential proposed each route, and r²SCAN and HSE06 each relaxed its ends and its elastic band, unless a member's note says otherwise. The other hybrids are single points on HSE06's path, and the other functionals on r²SCAN's. Each member has its own lowest route, so the partner atoms can differ, as well as what the series changes. A route has a start and an end. Each is this route's own local minimum, with the reactants or the products side by side, and their lowest form can lie well under it. Against 10 measured activation energies of H₂'s reaction with dangling bonds and of the H's loss, with zero-point terms, HSE06 was 0.35 eV off on average (16% of their size). That missed our marks, but beat predicting no change between like cases. The others' mean misses were: HISS 0.36 eV (17%), r²SCAN 0.39 eV (18%). At the Si and Ge of a channel, its barriers counted from H₂ in the gas were on average 0.33 eV too low (21%), and its energies to free an H atom 0.48 eV too high (18%). Some of the measured barriers count from H₂ dissolved in the oxide, which could move that first error by 0.1 eV (6%) either way. Those are all in Si, SiGe, SiC or SiO₂, and no other material's, passivant's or step's energy was checked."], "members": [{"member": "at a depth of 0.5 Å (O189, which was bonded to two In and one Hf)", "note": "In r²SCAN another route's end, with the products placed otherwise, lies 0.47 eV under this one's, so the barrier from there is that much higher. The two paths differ in whether Hf157–O181 changes, so some of the functionals' spread may come from that.", "HSE06": 0.14, "HISS": 0.2, "r²SCAN": 0.13}, {"member": "at a depth of 1.6 Å (O63, which was bonded to four In)", "note": "In r²SCAN another route's start, with the reactants placed otherwise, lies 0.05 eV under this one's, so the barrier from there is that much higher. The two paths differ in whether In19–O213, In36–O209, In37–O83, In42–O94 and In16–O184 change, so some of the functionals' spread may come from that.", "HSE06": 0.57, "HISS": 0.63, "r²SCAN": 0.59}, {"member": "at a depth of 2.6 Å (O53, which was bonded to four In)", "note": "The two functionals' paths differ, so only the values on HSE06's are given here. In HSE06 the program warned that an end may lie above its minimum, which would make the barrier from it too low. In HSE06 an atom over 5 Å away moves by over 0.4 Å between the ends, so the energies may include a change in the stack itself. The two paths differ in whether In13–O90, In14–O54, In2–O216 and In13–O174 change, so some of the functionals' spread may come from that. HSE06's end relaxed to another structure than r²SCAN's, with an atom over 0.7 Å away, so their reaction energies and the barriers from there can't be compared.", "HSE06": 0.7, "HISS": 0.77}, {"member": "at a depth of 4.2 Å (O213, which was bonded to four In)", "note": "In HSE06 and r²SCAN the program warned that an end may lie above its minimum, which would make the barrier from it too low. In HSE06 and r²SCAN an atom over 5 Å away moves by over 0.4 Å between the ends, so the energies may include a change in the stack itself. In r²SCAN the path dips at least 0.06 eV under its end on that side of the top, so the barrier from that dip is higher. In r²SCAN another route's start, with the reactants placed otherwise, lies 0.28 eV under this one's, so the barrier from there is that much higher. The two paths differ in whether In33–O80 and In48–O57 change, so some of the functionals' spread may come from that.", "HSE06": 0.5, "HISS": 0.47, "r²SCAN": 0.6}, {"member": "at a depth of 6.5 Å (O194, which was bonded to four In)", "note": "In HSE06 and r²SCAN an atom over 5 Å away moves by over 0.4 Å between the ends, so the energies may include a change in the stack itself. In HSE06 the start lies under 0.03 eV below the top, and so is hardly a minimum. In r²SCAN the program warned that the band's barrier is doubtful. In r²SCAN no point of the path is higher than its start, which stands for the top. The two paths differ in whether In23–O111, In34–O85, In43–O100, In2–O79, Hf168–O244, In16–O74 and In49–O194 change, so some of the functionals' spread may come from that.", "HSE06": 1.05, "HISS": 1.26, "r²SCAN": 0.88}], "agreement": {"margin": 0.05, "all methods": {"on_each_member's_sign": {"agree": 5, "disagree": 0}, "on_each_pair's_order": {"agree": 9, "disagree": 0, "too_close_to_tell": 1}}, "HISS against HSE06": {"on_each_member's_sign": {"agree": 5, "disagree": 0}, "on_each_pair's_order": {"agree": 10, "disagree": 0}, "mean_difference": 0.074, "mean_absolute_difference_as_percent_of_the_mean_size": 14.5, "mean_absolute_difference_in_changes_between_members_as_percent_of_their_mean_size": 24.3}, "r²SCAN against HSE06": {"on_each_member's_sign": {"agree": 4, "disagree": 0}, "on_each_pair's_order": {"agree": 5, "disagree": 0, "too_close_to_tell": 1}, "mean_difference": -0.015, "mean_absolute_difference_as_percent_of_the_mean_size": 13.3, "mean_absolute_difference_in_changes_between_members_as_percent_of_their_mean_size": 30.0}}}, {"quantity": "the reaction energy, in eV", "methods_and_checks": ["Plane-wave PAW DFT, with waves that fade out about a cutoff of 510 eV and end at 561, the one k-point (¼, ¼, ¼) and 0.01 eV of Gaussian smearing. A learned potential proposed each route, and r²SCAN and HSE06 each relaxed its ends and its elastic band, unless a member's note says otherwise. The other hybrids are single points on HSE06's path, and the other functionals on r²SCAN's. Each member has its own lowest route, so the partner atoms can differ, as well as what the series changes. A route has a start and an end. Each is this route's own local minimum, with the reactants or the products side by side, and their lowest form can lie well under it. Against 10 measured activation energies of H₂'s reaction with dangling bonds and of the H's loss, with zero-point terms, HSE06 was 0.35 eV off on average (16% of their size). That missed our marks, but beat predicting no change between like cases. The others' mean misses were: HISS 0.36 eV (17%), r²SCAN 0.39 eV (18%). At the Si and Ge of a channel, its barriers counted from H₂ in the gas were on average 0.33 eV too low (21%), and its energies to free an H atom 0.48 eV too high (18%). Some of the measured barriers count from H₂ dissolved in the oxide, which could move that first error by 0.1 eV (6%) either way. Those are all in Si, SiGe, SiC or SiO₂, and no other material's, passivant's or step's energy was checked."], "members": [{"member": "at a depth of 0.5 Å (O189, which was bonded to two In and one Hf)", "note": "In r²SCAN another route's end, with the products placed otherwise, lies 0.47 eV under this one's, so the barrier from there is that much higher. The two paths differ in whether Hf157–O181 changes, so some of the functionals' spread may come from that.", "HSE06": 0.28, "HISS": 0.28, "r²SCAN": 0.26}, {"member": "at a depth of 1.6 Å (O63, which was bonded to four In)", "note": "In r²SCAN another route's start, with the reactants placed otherwise, lies 0.05 eV under this one's, so the barrier from there is that much higher. The two paths differ in whether In19–O213, In36–O209, In37–O83, In42–O94 and In16–O184 change, so some of the functionals' spread may come from that.", "HSE06": -0.16, "HISS": -0.12, "r²SCAN": -0.24}, {"member": "at a depth of 2.6 Å (O53, which was bonded to four In)", "note": "The two functionals' paths differ, so only the values on HSE06's are given here. In HSE06 the program warned that an end may lie above its minimum, which would make the barrier from it too low. In HSE06 an atom over 5 Å away moves by over 0.4 Å between the ends, so the energies may include a change in the stack itself. The two paths differ in whether In13–O90, In14–O54, In2–O216 and In13–O174 change, so some of the functionals' spread may come from that. HSE06's end relaxed to another structure than r²SCAN's, with an atom over 0.7 Å away, so their reaction energies and the barriers from there can't be compared.", "HSE06": -0.61, "HISS": -0.69}, {"member": "at a depth of 4.2 Å (O213, which was bonded to four In)", "note": "In HSE06 and r²SCAN the program warned that an end may lie above its minimum, which would make the barrier from it too low. In HSE06 and r²SCAN an atom over 5 Å away moves by over 0.4 Å between the ends, so the energies may include a change in the stack itself. In r²SCAN the path dips at least 0.06 eV under its end on that side of the top, so the barrier from that dip is higher. In r²SCAN another route's start, with the reactants placed otherwise, lies 0.28 eV under this one's, so the barrier from there is that much higher. The two paths differ in whether In33–O80 and In48–O57 change, so some of the functionals' spread may come from that.", "HSE06": -0.07, "HISS": -0.04, "r²SCAN": -0.09}, {"member": "at a depth of 6.5 Å (O194, which was bonded to four In)", "note": "In HSE06 and r²SCAN an atom over 5 Å away moves by over 0.4 Å between the ends, so the energies may include a change in the stack itself. In HSE06 the start lies under 0.03 eV below the top, and so is hardly a minimum. In r²SCAN the program warned that the band's barrier is doubtful. In r²SCAN no point of the path is higher than its start, which stands for the top. The two paths differ in whether In23–O111, In34–O85, In43–O100, In2–O79, Hf168–O244, In16–O74 and In49–O194 change, so some of the functionals' spread may come from that.", "HSE06": -1.05, "HISS": -1.25, "r²SCAN": -0.88}], "agreement": {"margin": 0.05, "all methods": {"on_each_member's_sign": {"agree": 4, "disagree": 0, "too_close_to_tell": 1}, "on_each_pair's_order": {"agree": 10, "disagree": 0}}, "HISS against HSE06": {"on_each_member's_sign": {"agree": 4, "disagree": 0, "too_close_to_tell": 1}, "on_each_pair's_order": {"agree": 10, "disagree": 0}, "mean_difference": -0.042, "mean_absolute_difference_as_percent_of_the_mean_size": 16.1, "mean_absolute_difference_in_changes_between_members_as_percent_of_their_mean_size": 18.4}, "r²SCAN against HSE06": {"on_each_member's_sign": {"agree": 4, "disagree": 0}, "on_each_pair's_order": {"agree": 6, "disagree": 0}, "mean_difference": 0.0125, "mean_absolute_difference_as_percent_of_the_mean_size": 18.6, "mean_absolute_difference_in_changes_between_members_as_percent_of_their_mean_size": 18.4}}}]}